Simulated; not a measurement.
{"formula": "Cu3TaS4", "space_group": "P-43m", "property": "orbital make-up of the electronic states", "method": {"name": "r²SCAN, with Löwdin's projections of the states", "program": "our DFT code", "known_error": "In our tests on 61 crystals, our DFT code and VASP agreed within 0.05 eV on a centre and 1 point on a share nine times in ten, but another choice of orbitals often changes a share by 10 to 60% of itself, and typically moves a centre by 0.1 eV, or by 0.3 for an early metal's d and 0.7 for a metal's p."}, "notes": ["Our DFT code projects the states on free atoms' orbitals, made orthogonal by Löwdin's method, and our own script averages over energy, so counts and shares are approximate.", "A shell's centre is the mean energy of the middle 80% of its filled states, over all its element's atoms, and its marks are the means around their 10% and 90% points. Its count includes its share of the bonds, so a formally empty shell has one too.", "Energies are from the valence-band top, and states are counted down to −12 eV, or −17 for Ta 5d and S 3p. A shell may have gaps between its marks, so its centre is a mean and needn't be a level. Weight in a distant band can pull a mark far out, and the centre too.", "The shares of the highest filled and the lowest empty state are means over any states that are degenerate with them. Those within 0.3 eV can differ, since a flatter band nearby can outweigh that state.", "The rest of the states lies in shells that aren't named, such as most elements' outer s, or in no orbital, as between the atoms. Most metals' empty p shells aren't projected on, so their neighbours' counts and shares take in part of that weight.", "These states are calculated without spin–orbit coupling, which would split Ta 5d.", "The remaining notes are on the crystal's structure and ground state.", "r²SCAN puts Cu's and Ag's filled d levels too high, so such a compound's gap is typically 0.6 to 1.1 eV too narrow, and can close."], "values": {"filled_shells": {"Cu 3d": {"electrons_per_atom": 9.7, "centre_eV": -2.07, "lower_mark_eV": -4.0, "upper_mark_eV": -0.9}, "Ta 5d": {"electrons_per_atom": 4.0, "centre_eV": null, "lower_mark_eV": null, "upper_mark_eV": -1.2}, "S 3p": {"electrons_per_atom": 4.6, "centre_eV": -3.58, "lower_mark_eV": -5.4, "upper_mark_eV": -0.8}}, "shares_within_0.3_eV_of_the_valence_band_top_percent": {"S 3p": 50, "Cu 3d": 46, "Ta 5d": 1, "the rest": 3}, "shares_within_0.3_eV_of_the_conduction_band_bottom_percent": {"Ta 5d": 46, "S 3p": 25, "Cu 3d": 8, "the rest": 21}, "shares_of_the_highest_filled_state_percent": {"S 3p": 54, "Cu 3d": 44, "the rest": 2}, "shares_of_the_lowest_empty_state_percent": {"Ta 5d": 49, "S 3p": 24, "Cu 3d": 10, "the rest": 17}}, "structure": {"cell": {"a": 5.493}, "sites": [["Cu", "3c", 0, 0.5, 0.5], ["Ta", "1b", 0.5, 0.5, 0.5], ["S", "4e", 0.2576, 0.2576, 0.2576]], "relaxed_in": "r²SCAN", "starting_structure": "a calculated one from the Materials Project"}, "ground_state": {"method": "r²SCAN", "program": "our DFT code", "energy_above_hull_meV_per_atom": 0, "magnetic_order": "none"}, "notes_on_the_results": {"notes": ["Part of Ta 5d lies far down, among the s bands, which pull its lower mark down to −9.5 eV, and can pull its centre too, which comes out at −3.73 eV, so neither is given as a value."]}, "run_times": {"this_property": ["Our DFT code, r²SCAN single point with density of states (8 atoms, 5×5×5 k-mesh, 10×10×10 k-mesh for the density of states): 12 s on 4 vCPUs (AMD EPYC)."]}}